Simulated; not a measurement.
{"formula": "Cs2OsO3", "space_group": "P6_3/mmc", "property": "magnetic ground state among collinear orders", "method": {"name": "r²SCAN+rVV10", "program": "dft", "known_error": "On insulators without a U in our tests, it told rightly whether a magnet has a net moment or is an antiferromagnet in 124 of 135, missed measured ordered moments by 0.4 μB on average, and gave an order to 9 of 22 that really have none. Its competing phases and elements may have used any of our builds. Put on one zero, their energies agreed within 0.13 meV per atom in nine of ten, but about one magnetic run in fifty ended in another state."}, "notes": ["The moments are spins alone, and a site's is that within a sphere whose radius is about 0.4 of its atom's shortest bond. That holds only a third to three quarters of a 4d or 5d ion's spin.", "The values with spin–orbit coupling rest on a further run, with no atom moved and the spins started along c. All the others leave it out.", "Without a U, the gap in r²SCAN+rVV10 of a compound with moments on an open d shell can be several times too narrow.", "With spin–orbit coupling a gap in r²SCAN+rVV10 is usually too narrow, so it needn't be nearer the real one than the gap without.", "The magnetic orders were compared without spin–orbit coupling, which is strong on Os, and can change which is lowest."], "caution": "Some of these results are doubtful; see the notes after them.", "structure": {"cell": {"a": 6.766, "c": 8.226}, "sites": [["Cs", "2a", 0, 0, 0], ["Cs", "2c", "1/3", "2/3", 0.25], ["Os", "2d", "1/3", "2/3", 0.75], ["O", "6h", 0.8183, 0.6366, 0.25]], "relaxed_in": "r²SCAN+rVV10", "starting_structure": "a calculated one from the Alexandria database"}, "values": {"magnetic_order": "antiferromagnetic", "kind_of_order_is_decided_in_this_method": true, "net_moment_μB_per_formula_unit": 0.0, "site_moments_μB": {"Os": [0.68, -0.68], "O": [0.19, -0.19]}, "with_spin_orbit": {"sizes_of_spin_moments_μB": {"Os": 0.67, "O": 0.19}}, "without_it_on_the_same_k_points": {"sizes_of_spin_moments_μB": {"Os": 0.68, "O": 0.19}}, "list_of_orders": [{"order": "spins opposed in 1/3 of the Os–Os pairs at 5.67 Å and 2/3 at 6.77 Å", "energy_meV_per_magnetic_atom": -2.2}, {"order": "the ground state's order (spins opposed in all of the Os–Os pairs at 5.67 Å and none at 6.77 Å)", "energy_meV_per_magnetic_atom": -2.2}, {"order": "spins opposed in half of the Os–Os pairs at 5.67 Å and 2/3 at 6.77 Å", "energy_meV_per_magnetic_atom": -1.3}, {"order": "spins opposed in half of the Os–Os pairs at 5.67 Å and none at 6.77 Å", "energy_meV_per_magnetic_atom": -1.2}, {"order": "parallel spins", "energy_meV_per_magnetic_atom": 0}]}, "ground_state": {"method": "r²SCAN+rVV10", "program": "dft", "energy_above_hull_meV_per_atom": 67}, "notes_on_the_results": {"notes": ["By their coarse meshes of k-points, the list's energies can be several meV off.", "Spins are opposed in all of the Os–Os pairs at 5.67 Å and in none at 6.77 Å. The spins form alternating (001) layers, 4.1 Å apart.", "This is the lowest state found from seven collinear starts. The list's distances and energies, per Os, are from rougher runs with fewer k-points, on the structure relaxed from parallel spins. With the full k-points, and relaxed only where that promised a gain, this state lies 2.2 meV per Os below parallel spins. Relaxing this order promised next to no gain, so its structure is the one to which the parallel start relaxed. The list leaves out further states, from −0.2 up."]}}